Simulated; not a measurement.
{"formula": "Pt9Cu3B5", "space_group": "P-62m", "property": "Seebeck coefficient against doping and temperature", "of": {"carriers": "electrons"}, "method": {"name": "Boltzmann equation at a constant relaxation time, on HSE06's bands with spin–orbit coupling, as our own script fitted them to its levels and r²SCAN's", "program": "The DFT code and BoltzTraP2 26.3.1", "known_error": "In our tests on five undoped semimetals at 300 K, it had the wrong sign in two, and missed the measured coefficients by 8 to 79 μV/K, while it gave another, Fe₂VAl, a false gap of about 1 eV. In later tests with the DFT code on ScAs and WSi₂, whose bands overlap by over 1 eV, it had the right signs, and missed their small coefficients by up to 7 μV/K. Our only test on a doped crystal whose bands overlap by over 0.1 eV in r²SCAN was Cu₃SbSe₄, which is really a semiconductor, and there it missed measured coefficients by up to 370 μV/K."}, "notes": ["Each mass is that of one parabolic band with as many electrons and the same conductivity or Seebeck coefficient. Those are of the electrons alone, and count the undoped crystal's own among them.", "The values without an axis are for grains of all orientations side by side.", "While one sign of carrier conducts, the coefficient depends on how the relaxation time changes with energy, and not on its length. The second set of values has scattering in proportion to the density of states, which in doped crystals missed measurements by more, nearly always falling short, and sometimes had the wrong sign. Among undoped semimetals it had the measured sign in CoSi, NbP, NbAs, TaAs and ScAs, but on r²SCAN's bands not in Fe₂VAl.", "Doping only moves the Fermi level in the static crystal's bands, which is crude at 10²¹ per cm³. Phonon drag and polarons are left out, and whether the crystal can be so doped or so heated isn't calculated."], "caution": "Some of these results are doubtful; see the notes after them.", "structure": {"cell": {"a": 9.046, "c": 2.95}, "sites": [["Pt", "3f", 0.1769, 0, 0], ["Pt", "6k", 0.1955, 0.7338, 0.5], ["Cu", "3f", 0.4574, 0, 0], ["B", "2c", "1/3", "2/3", 0], ["B", "3g", 0.811, 0, 0.5]], "relaxed_in": "r²SCAN", "starting_structure": "a calculated one from the Materials Project"}, "values": {"net_doping_per_cm3": [1e+18, 1e+19, 1e+20, 1e+21], "seebeck_coefficient_microvolt_per_K": {"300 K": [-12, -12, -12, -10], "600 K": [-19, -19, -19, -16], "900 K": [-23, -22, -22, -20]}, "seebeck_coefficient_with_scattering_by_density_of_states_microvolt_per_K": {"300 K": [-10, -10, -10, -11], "600 K": [-19, -19, -18, -14], "900 K": [-25, -25, -25, -18]}, "seebeck_coefficient_by_axis_microvolt_per_K": {"a": {"300 K": [-3, -3, -3, -6], "600 K": [-11, -11, -11, -15], "900 K": [-17, -17, -18, -21]}, "c": {"300 K": [-15, -15, -15, -11], "600 K": [-22, -22, -21, -17], "900 K": [-24, -24, -24, -20]}}, "conductivity_over_relaxation_time_1e18_per_ohm_m_s": {"300 K": [210, 210, 220, 240], "600 K": [220, 220, 220, 240], "900 K": [220, 220, 220, 230]}, "conductivity_over_relaxation_time_by_axis_1e18_per_ohm_m_s": {"a": {"300 K": [74, 74, 74, 76], "600 K": [74, 74, 74, 78], "900 K": [75, 75, 76, 80]}, "c": {"300 K": [490, 500, 500, 570], "600 K": [500, 500, 500, 550], "900 K": [500, 500, 500, 540]}}, "undoped_seebeck_coefficient_microvolt_per_K": {"300 K": -12, "600 K": -19, "900 K": -23}, "undoped_seebeck_coefficient_with_scattering_by_density_of_states_microvolt_per_K": {"300 K": -10, "600 K": -19, "900 K": -25}, "undoped_seebeck_coefficient_by_axis_microvolt_per_K": {"a": {"300 K": -3, "600 K": -11, "900 K": -17}, "c": {"300 K": -15, "600 K": -22, "900 K": -24}}, "undoped_conductivity_over_relaxation_time_1e18_per_ohm_m_s": {"300 K": 210, "600 K": 220, "900 K": 220}, "undoped_conductivity_over_relaxation_time_by_axis_1e18_per_ohm_m_s": {"a": {"300 K": 74, "600 K": 74, "900 K": 75}, "c": {"300 K": 490, "600 K": 500, "900 K": 500}}, "undoped_carriers_of_each_sign_per_cm3": {"300 K": 3.9e+21, "600 K": 3.9e+21, "900 K": 4e+21}, "fermi_level_above_the_conduction_band_bottom_eV": {"300 K": [0.97, 0.97, 0.97, 1.03], "600 K": [0.96, 0.97, 0.97, 1.03], "900 K": [0.97, 0.97, 0.97, 1.03]}, "conductivity_mass_in_electron_masses": {"300 K": [1.2, 1.2, 1.2, 1.0], "600 K": [1.1, 1.1, 1.1, 1.1], "900 K": [1.1, 1.1, 1.1, 1.1]}, "seebeck_mass_in_electron_masses": {"300 K": [2.5, 2.5, 2.5, 2.0], "600 K": [2.0, 2.0, 2.0, 1.8], "900 K": [1.7, 1.7, 1.7, 1.6]}, "highest_power_factor_over_relaxation_time_1e10_W_per_m_K2_s": {"300 K": 3.3, "600 K": 7.9, "900 K": 11}, "doping_at_that_power_factor_per_cm3": {"300 K": 9e+19, "600 K": 9e+19, "900 K": 6e+19}, "seebeck_coefficient_at_that_power_factor_microvolt_per_K": {"300 K": -12, "600 K": -19, "900 K": -22}, "overlap_of_these_bands_eV": 2.36}, "ground_state": {"method": "r²SCAN", "program": "dft", "energy_above_hull_meV_per_atom": 10, "magnetic_order": "none"}, "notes_on_the_results": {"notes": ["The bands are r²SCAN's, corrected by a fit to HSE06's own levels at 50 k-points. Near the edges the fit misses a point that is left out of it by about 7 meV, on average.", "The bands have an overlap of 2.36 eV, against an overlap of 2.00 eV in r²SCAN with spin–orbit coupling. A narrow gap or an overlap can change much with the method, and these results with it. HSE06 was made self-consistent on a thin k-mesh, which can widen a narrow gap by about 0.05 eV.", "Within 0.3 eV of their bottom, the conduction bands have minima at Γ (one valley).", "BoltzTraP2 interpolated the bands from 631 k-points that symmetry leaves distinct, and misses further points in and around the overlap by about 7 meV.", "If the real crystal has a gap, even HSE06 may leave it too narrow or closed, since the structure was relaxed without one, which can move the bonds that set it.", "The undoped crystal's own electrons and holes change the coefficient by 10 μV/K or more up to 10²⁰ per cm³ at 300 K, up to 10²¹ at 600 K and up to 10²¹ at 900 K, and the second set's often at heavier doping and lower temperature too. Those values hang on the overlap, and on giving electrons and holes the same relaxation time.", "The undoped values hang on the overlap, and the coefficient above all on the assumption that electrons and holes have the same relaxation time.", "The highest power factor is sought among the dopings of 10¹⁷ to 10²¹ per cm³ that give the coefficient the carriers' own sign, and leave the Fermi level within 0.5 eV of the overlap. At 300, 600 and 900 K its coefficient is under 100 μV/K in size, so the carriers' own conduction of heat would leave a poor thermoelectric."]}, "run_times": {"this_property": ["r²SCAN+SOC single point with band energies, 16 runs (17 atoms, 350 k-points): from 39 s (bands at 8 k-points) to 75 s (bands at 63 k-points) on 16 vCPUs (AMD EPYC), summing to 16 min.", "Gaussian-process model of a hybrid's correction to the bands, 4 runs: 1 to 2 s each on 4 vCPUs (AMD EPYC), summing to 7 s.", "HSE06+SOC single point with band energies, 7 runs (17 atoms, 24 k-points, bands at 6 k-points, light settings): 2.9 to 3.3 min each on 32 vCPUs (AMD EPYC), summing to 22 min.", "BoltzTraP2, band interpolation and Boltzmann transport (17 atoms, 58 bands, 631 irreducible k-points): 57 s on 4 vCPUs (AMD EPYC).", "BoltzTraP2, band interpolation and search for valleys (17 atoms, 58 bands, 631 irreducible k-points): 19 s on 4 vCPUs (AMD EPYC).", "Together these used 16 vCPU-hours."]}}